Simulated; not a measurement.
{"formula": "CsRb2Cu3As2", "space_group": "R-3m", "property": "band gap under pressure", "method": {"name": "r²SCAN+rVV10, from cells of slightly less and more volume with the shape and atoms relaxed, at 0 K", "program": "dft", "known_error": "In our tests of r²SCAN on nine mostly stiff crystals without moments, the gap's dE/d ln V was on average 1.0 eV from the measured one and its dE/dP 7 meV per GPa, though a soft crystal's error per GPa can be many times that."}, "notes": ["The remaining notes are on the crystal's structure and ground state.", "The gap in r²SCAN+rVV10 is typically 20 to 30% too narrow, by our tests."], "caution": "Some of these results are doubtful; see the notes after them.", "values": {"gap_slope_with_pressure_meV_per_GPa": null, "gap_slope_with_log_volume_eV": null, "least_direct_gap_slope_with_log_volume_eV": 0.18, "hydrostatic_bulk_modulus_GPa": 26.8}, "structure": {"cell": {"a": 5.994, "c": 20.87}, "sites": [["Cs", "3a", 0, 0, 0], ["Rb", "6c", 0, 0, 0.4111], ["Cu", "9d", 0.5, 0, 0.5], ["As", "6c", 0, 0, 0.2413]], "relaxed_in": "r²SCAN+rVV10", "starting_structure": "a calculated one from the Open Quantum Materials Database"}, "ground_state": {"method": "r²SCAN+rVV10", "program": "dft", "energy_above_hull_meV_per_atom": 0, "band_gap_eV": 1.49, "magnetic_order": "none"}, "notes_on_the_results": {"notes": ["With 2% less and more volume (steps of 0.02 in ln V), and the shape and atoms relaxed, the pressure changes by +0.56 and −0.51 GPa, which is a bulk modulus of 26.8 GPa. Each 1% of volume changes a by 0.39% and c by 0.23%.", "The r²SCAN+rVV10 gap changes by −31 meV when squeezed and by +3 meV when stretched. Those make no single slope, as the bottom of the conduction bands moves to another k-point when squeezed. The squeezed side alone gives a dE/d ln V of 1.54 eV and the stretched side 0.16, and neither counts as a result.", "The least direct gap changes by −4 meV when squeezed and by +3 meV when stretched, so its dE/d ln V is 0.18 eV and its dE/dP is −6.7 meV per GPa.", "A slope of under 1 eV in the volume is within the method's error, so even its sign is unsure."]}, "run_times": {"this_property": ["r²SCAN+rVV10 relaxation in a fixed cell, 5 runs (8 atoms, 196 k-points): from 6 s (2 steps) to 17 s (4 steps) on 16 vCPUs (Intel Xeon), summing to 54 s.", "r²SCAN+rVV10 single point with band energies, 3 runs (8 atoms, 50 k-points, bands at 27 k-points): 9 to 12 s each on 4 vCPUs (Intel Xeon), summing to 33 s.", "Together these used 17 vCPU-minutes."]}}